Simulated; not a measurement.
{"formula": "C8H12FeKN8", "space_group": "C2/c", "property": "effective masses", "method": {"name": "r²SCAN+rVV10 without spin–orbit coupling or phonons, as the bare bands' conductivity masses, averaged over each edge's carriers at 300 K", "program": "The DFT code and BoltzTraP2 26.3.1", "known_error": "We have no test on magnets or on bands as narrow as its electrons' and holes', whose masses depend strongly on the functional, and whose real carriers often hop as small polarons."}, "notes": ["A carrier's mass is the harmonic mean over directions.", "The distance to the next band is the least at one k-point, among the states within 0.1 eV of the edge.", "A density-of-states mass is that of one band with both spins which would hold as many carriers.", "The moments are held in their order, which a real crystal may have lost at 300 K. Another order, even of nearly the same energy, can halve or double a heavy mass.", "Values are capped at 50 mₑ. A heavier mass is only rough, and the interpolation's noise can make it far too light.", "Coordinates of k are in the reciprocal axes of the conventional cell.", "The remaining notes are on the crystal's structure and ground state.", "Without a U, the gap in r²SCAN+rVV10 of a compound with moments on an open d shell can be several times too narrow.", "r²SCAN+rVV10 can choose the wrong magnetic order, or give one to a crystal that really has none."], "caution": "Some of these results are doubtful; see the notes after them.", "values": {"electron_mass_mₑ": 48, "electron_masses_by_direction_mₑ": {"along b": 19, "along [101]": "over 50", "along [10−1]": "over 50"}, "electron_density_of_states_mass_mₑ": 10, "effective_density_of_conduction_states_at_300_K_per_cm3": 8.1e+20, "conduction_bottom_at": "zone-boundary point k = (1, 0, 0)", "distance_to_the_next_conduction_band_of_its_spin_eV": 0.0, "distance_to_the_conduction_bottom_of_the_other_spin_eV": 3.23, "hole_mass_mₑ": 17, "hole_masses_by_direction_mₑ": {"along a": 7.8, "along b": 24, "normal to the ab plane": "over 50"}, "hole_density_of_states_mass_mₑ": 7.8, "effective_density_of_valence_states_at_300_K_per_cm3": 5.4e+20, "valence_top_at": "zone-boundary point k = (1, 0, 0)", "distance_to_the_next_valence_band_of_its_spin_eV": 0.0, "distance_to_the_valence_top_of_the_other_spin_eV": 0.59}, "structure": {"cell": {"a": 13.41, "b": 7.689, "c": 13.509, "beta": 108.28}, "sites": [["K", "4e", 0, 0.2049, 0.25], ["Fe", "4c", 0.25, 0.25, 0], ["C", "8f", 0.0869, 0.3748, 0.6447], ["C", "8f", 0.1294, 0.2, 0.0417], ["C", "8f", 0.1959, 0.1208, 0.8738], ["C", "8f", 0.1902, 0.4646, 0.9368], ["N", "8f", 0.0552, 0.171, 0.0661], ["N", "8f", 0.1348, 0.2265, 0.6064], ["N", "8f", 0.1648, 0.0395, 0.7975], ["N", "8f", 0.1549, 0.4033, 0.3996], ["H", "8f", 0.0147, 0.3297, 0.6568], ["H", "8f", 0.0836, 0.1823, 0.5368], ["H", "8f", 0.0695, 0.4778, 0.5867], ["H", "8f", 0.1494, 0.1271, 0.6607], ["H", "8f", 0.1417, 0.4211, 0.7175], ["H", "8f", 0.2045, 0.2588, 0.5952]], "relaxed_in": "r²SCAN+rVV10", "starting_structure": "a measured one from the Crystallography Open Database"}, "ground_state": {"method": "r²SCAN+rVV10", "program": "dft", "energy_above_hull_meV_per_atom": 181, "magnetic_order": "ferromagnetic", "kind_of_order_is_decided_in_this_method": false}, "notes_on_the_results": {"notes": ["Electrons, whose edge lies at the zone-boundary point k = (1, 0, 0): 19.2 mₑ along b, 150 along [101] and 250 along [10−1], with a harmonic mean of 47.6. Their density-of-states mass, that of one band with both spins which would hold as many carriers as all their valleys do, is 10.1 mₑ. At the edge's own wavevector, the next band of its spin lies 0.03 eV higher. Among the states within 0.1 eV of the edge, that vertical distance falls to zero. The other spin's edge lies about 3.23 eV higher.", "Holes, whose edge lies at the zone-boundary point k = (1, 0, 0): 7.84 mₑ along a, 24.1 along b and 140 normal to the ab plane, with a harmonic mean of 17.0. Their density-of-states mass, that of one band with both spins which would hold as many carriers as all their valleys do, is 7.77 mₑ. At the edge's own wavevector, the next band of its spin lies 0.02 eV lower. Among the states within 0.1 eV of the edge, that vertical distance falls to zero. The other spin's edge lies about 0.59 eV lower.", "The gap of these bands, 0.91 eV, is well under HSE06's, 3.08, but HSE06 can overstate the gaps of such compounds, so either may be the nearer.", "The remaining notes are on the crystal's structure and ground state.", "Its volume ends 6% smaller than in the measured structure from which it began.", "The magnetic order is undecided, since the lowest states are too close to rank with confidence. The spins lie 7.7 Å or more apart and hardly couple, so they would be paramagnetic at all but the lowest temperatures."]}, "run_times": {"this_property": ["r²SCAN+rVV10 single point with band energies, 4 runs (60 atoms, 72 k-points, spin-polarised): from 50 s (bands at 25 k-points) to 3.3 min (bands at 320 k-points) on 16 vCPUs (AMD EPYC), summing to 7.8 min.", "BoltzTraP2, band interpolation and Boltzmann transport (60 atoms, 6 bands, 93 irreducible k-points): 3 s on 4 vCPUs (AMD EPYC).", "Together these used 2.1 vCPU-hours."]}}